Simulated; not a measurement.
{"formula": "YNiC2", "space_group": "Amm2", "property": "sound speeds, the Debye temperature, and rough estimates of the thermal conductivity", "method": {"name": "Christoffel's equation for sound, starting from the crystal as relaxed in vdW-DF-cx", "program": "VASP 6.6.1", "run_in": "vdW-DF-cx", "by_quantity": ["Debye temperature, longitudinal speed of sound, transverse speed of sound: vdW-DF-cx, from the elastic constants"], "in_general": "The elastic constants, from strained cells in the ground state's own method, give the speeds and the Debye temperature. Cahill's model gives the conductivity of a glass, and Slack's formula a rough one for the crystal, with no scattering calculated and the anharmonicity guessed from Poisson's ratio. In our test on 51 measured crystals, with r²SCAN's elastic constants, Slack's was typically off by a factor of 2.6, either way. The ground state's own program gives the stresses. Our own scripts fit the elastic constants to them, and apply the published formulas."}, "values": {"longitudinal_sound_speed_of_a_polycrystal_in_km/s": 7.18, "shear_sound_speed_of_a_polycrystal_in_km/s": 4.18, "Debye_mean_of_the_sound_speeds_in_km/s": 4.6, "highest_sound_speed_in_any_direction_in_km/s": 8.31, "lowest_sound_speed_in_any_direction_in_km/s": 3.85, "acoustic_impedance_of_a_polycrystal_in_MRayl": 43.0, "Debye_temperature_from_the_elastic_constants_in_K": 600, "least_lattice_thermal_conductivity_at_300_K_by_Cahill's_model_in_W/(m_K)": 1.32, "lattice_thermal_conductivity_at_300_K_by_Slack's_formula_in_W/(m_K)": null}, "structure": {"cell": {"a": 3.557, "b": 4.491, "c": 5.963}, "sites": [["Y", "2a", 0, 0, 0], ["Ni", "2b", 0.5, 0, 0.3906], ["C", "4e", 0.5, 0.1533, 0.701]], "relaxed_in": "vdW-DF-cx", "starting_structure": "a calculated one from the Materials Project"}, "notes_on_the_results": {"notes": ["Sound, from the elastic constants by VASP's vdW-DF-cx: in a polycrystal 7.18 km/s lengthwise and 4.18 in shear, from a bulk modulus of 169 GPa, a shear modulus of 105 GPa and a density of 5.98 g/cm³. Its acoustic impedance is 43.0 MRayl.", "The three waves' speeds in km/s are 6.07, 4.04 and 3.85 along a; 8.22, 4.79 and 3.85 along b; 7.50, 4.79 and 4.04 along c. Over all directions they range from 3.85 to 8.31.", "Debye temperature: 600 K, from a mean speed of 4.60 km/s, which is over the single crystal's directions and weights the slowest waves most.", "Cahill's model gives 1.32 W/(m K) at 300 K for the conductivity that its lattice would have as a glass, which is roughly the least that it could have.", "In vdW-DF-cx it is a metal, whose electrons carry and scatter heat, so Slack's estimate is left out."]}, "run_times": {"this_calculation": ["The learned potential PET-OMat, finite-difference Hessian to precondition DFT's relaxation, 6 runs (4 atoms): 11 to 15 s each on 4 vCPUs (AMD EPYC), summing to 82 s.", "VASP, vdW-DF-cx relaxation in a fixed cell for the elastic constants, 6 runs (4 atoms, 8,400 k-points): from 52 min (5 steps) to 2.5 h (6 steps) on 16 vCPUs, summing to 9.6 h.", "Together these used 154 vCPU-hours."]}}